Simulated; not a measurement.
{"formula": "Mn15O20Br6", "space_group": "Fm-3m", "property": "refractive index and optical absorption", "method": {"name": "r²SCAN+U by independent particles, moved to HSE06's gap, without excitons, local fields, phonons or spin–orbit coupling", "program": "dft", "known_error": "We have no test on magnets, and in our tests on 54 other crystals with direct gaps over 1.2 eV, it missed the refractive index measured below the gap by 3% on average."}, "notes": ["HSE06 can hold up moments and open a false gap in a compound that is really a metal, as many with one d electron or a mixed valence are.", "The onsets share the error of HSE06's gap. In our tests on 44 magnetic insulators of 3d metals, HSE06 missed the measured gap, mostly an edge of absorption, by 0.7 eV on average, and was usually too wide.", "The remaining notes are on the crystal's structure and ground state.", "In our tests on oxides of divalent Mn or Ni, the gap in r²SCAN with a U was mostly too narrow, by up to 1.8 eV.", "r²SCAN+U can choose the wrong magnetic order, or give one to a crystal that really has none."], "caution": "Some of these results are doubtful; see the notes after them.", "values": {"refractive_index_at_long_wavelengths": 2.43, "electronic_permittivity": 5.91, "refractive_index_at_589_nm": 2.68, "abbe_number": null, "onset_of_direct_absorption_at_1_per_μm_eV": 1.66, "onset_above_band_gap_eV": 0.26, "onset_of_direct_absorption_at_10_per_μm_eV": 2.03, "direct_absorption_at_589_nm_per_μm": 19, "efficiency_of_an_ideal_solar_cell_0.5_μm_thick_by_direct_absorption_percent": 24.9}, "structure": {"cell": {"a": 13.07}, "sites": [["Mn", "4a", 0, 0, 0], ["Mn", "8c", 0.25, 0.25, 0.25], ["Mn", "48h", 0, 0.1756, 0.1756], ["O", "32f", 0.1002, 0.1002, 0.1002], ["O", "48g", 0.1003, 0.25, 0.25], ["Br", "24e", 0.3019, 0, 0]], "relaxed_in": "r²SCAN+U (U = 1.7 eV on Mn)", "starting_structure": "a calculated one from the Materials Project"}, "ground_state": {"method": "r²SCAN+U", "program": "dft", "energy_above_hull_meV_per_atom": 0, "magnetic_order": "antiferromagnetic"}, "notes_on_the_results": {"notes": ["Every transition is moved up by 0.85 eV, which makes the least direct gap 1.45 eV, as in HSE06. The band gap in HSE06 is 1.40 eV, and without phonons nothing is absorbed between the two.", "The transition across r²SCAN+U's least direct gap is forbidden or nearly so: its Kane energy 2|p|²/m is under 0.01 eV. The first transition at that point whose mean Kane energy is 1 eV or more lies 2.57 eV higher.", "Some polarisation reaches 1 per μm at 1.56 eV, and at 1.70 eV all of them do, a spread of 0.14 eV. In between, the strongest absorption falls back to 1.1 per μm, at 1.63 eV.", "Up to 8 eV, the mean ε₂, smoothed by 0.1 eV, has peaks of 3.4 at 2.1 eV and 6.1 at 5.3 eV.", "Light of 589 nm lies above the direct gap, so the index there is the real part of a complex one, which we haven't tested and which can change fast with the wavelength. The mean index doesn't rise from 656 nm to 486, where it is 2.83 and 2.54, so it has no Abbe number.", "Sunlight (AM1.5G) offers 32.9 mA/cm² above the band gap of 1.40 eV, of which a film 500 nm thick on a mirror, with no reflection at its front, absorbs 24.7. With only the radiative loss of a perfect absorber with that gap, a film's efficiency would be 24.9%. That is as uncertain as the absorption near the edge.", "The shift exceeds the gap that it corrects, so the strength of the absorption near the edge is uncertain. Where that absorption is strong, the index is uncertain too, even at long wavelengths. In a magnet one shift for all transitions is crude, and those within an ion's own shell, which colour many such crystals, are missing. Its magnetic order, with its orbitals, has less symmetry than the given structure, and so adds to any difference between polarisations. Domains, or warmth, would average that part out.", "The order of its spins splits polarisations that the given structure makes alike, so the spread of the onsets is unsure, and the birefringence may owe something to that order.", "The remaining notes are on the crystal's structure and ground state.", "In its magnetic order, a distortion shifts atoms by up to 0.01 Å, which is averaged out in the structure that is given."]}, "run_times": {"this_property": ["HSE06 single point with band energies (82 atoms, 4 k-points, bands at 3 k-points, spin-polarised): 2.1 min on 32 vCPUs (AMD EPYC).", "r²SCAN+U single point with independent-particle optics (82 atoms, 32 k-points, 776 bands, k·p interpolation between the k-points, spin-polarised): 8.6 min on 16 vCPUs (AMD EPYC).", "r²SCAN+U single point with independent-particle optics (82 atoms, 32 k-points, 1 k-point for the optics, 253 empty bands, spin-polarised): 6.3 min on 16 vCPUs (AMD EPYC).", "Together these used 5.1 vCPU-hours."]}}